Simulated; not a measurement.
{"formula": "TlNdS2", "space_group": "R-3m", "property": "point defect", "of": {"defect": "interstitial S"}, "method": {"name": "r²SCAN+rVV10 supercell at one k-point, searched from several starting structures in PBEsol, corrected for its size, and set against HSE06's band edges", "program": "VASP 6.6.1, with our DFT code for the band edges and the permittivity, and pydefect 0.10.1 for the correction"}, "notes": ["Charges from 0 to −2 were calculated, in a supercell of 48 atoms whose images lie 11.4 Å apart. There, at one mean-value k-point, away from Γ, VASP relaxed nine defect structures with PBEsol, and then, with r²SCAN+rVV10, the best at each charge that the defect held. A relaxation stops, often at its first step in the second functional, once it is predicted to gain under 4 meV more in the first or 8 meV in the second, and that gain is counted. One that runs out of steps may have up to 50 meV left. The size correction (after Kumagai and Oba) uses a static permittivity of 20 to 27 by axis.", "Only its likeliest places were calculated, so a lower one may have been missed. Only the nearest neighbours are listed, so longer bonds may be left out.", "The remaining notes are on the crystal's structure and ground state.", "Nd is calculated as trivalent, with its 4f electrons held in the core, so their moment and levels are left out. Its PAW file is pslibrary's, regenerated with an added f projector that was set by agreement with VASP.", "The gap in r²SCAN+rVV10 is typically 20 to 30% too narrow, by our tests.", "The ground state's values with spin–orbit coupling are our DFT code's without it, plus the changes that VASP finds in r²SCAN, since our DFT code can't add it with our PAW files that hold 4f electrons in the core."], "caution": "Some of these results are doubtful; see the notes after them.", "values": {"host_band_gap_eV": 2.16, "stable_charges": [0, -2], "further_charges_may_be_stable": true, "transition_levels": [{"charges": "0/-2", "above_valence_band_eV": 1.17, "below_conduction_band_eV": 0.99}], "formation_energy_with_fermi_level_at_valence_band_top_eV": {"0": 1.34, "-2": 3.68}, "formation_energy_with_fermi_level_in_mid_gap_eV": 1.34, "growth_for_these_energies": {"favours_the_defect": "most", "chemical_potentials_from_elements_at_0_K_eV": {"S": -0.23}, "in_equilibrium_with": ["solid Nd₁₀S₁₉ from the Materials Project", "solid Tl₂S from the Materials Project"]}, "opposite_growth": {"chemical_potentials_from_elements_at_0_K_eV": {"S": -1.36}, "in_equilibrium_with": ["elemental Tl", "solid Nd₂S₃ from the Materials Project"], "adds_to_formation_energy_eV": 1.13}}, "structure": {"cell": {"a": 4.145, "c": 22.288}, "sites": [["Tl", "3a", 0, 0, 0], ["Nd", "3b", 0, 0, 0.5], ["S", "6c", 0, 0, 0.2358]], "relaxed_in": "r²SCAN+rVV10", "starting_structure": "a calculated one from the Materials Project"}, "ground_state": {"method": "r²SCAN+rVV10", "program": "our DFT code", "energy_above_hull_meV_per_atom": 0, "magnetic_order_without_4f_moments": "none"}, "notes_on_the_results": {"notes": ["Aligned by the mean electrostatic potential, HSE06's valence-band top lies 0.19 eV below r²SCAN+rVV10's, and its conduction-band bottom 0.20 eV above r²SCAN+rVV10's, whose gap is 1.76 eV with the supercell's settings. These values leave out spin–orbit coupling, which hardly changes the ground state's gap. The 4f electrons of Nd are held in the core, so any band edge, level or trapping that they would bring is left out. Unless it is said below, a deep level stays put while those edges move, so its depth changes by that edge's shift.", "The level (0/−2) takes more than one electron at once, but there the charge −1 lies 0.07 eV higher with its hole self-trapped (and its self-interaction taken out), so near that a negative U isn't shown.", "At a charge of −2, it has 3 Tl at 2.73 Å, 1 Nd at 2.74 Å and 4 S at 3.11 to 3.19 Å. At a charge of 0, it has 1 S at 2.08 Å, and one S atom has moved 1.1 Å away from it.", "From its element at 0 K, whatever else that would form, it costs 0.22 eV less.", "The following capture's numbers are only for information, and aren't settled, since one of its two states is never stable. At a charge of −1 the defect can capture an electron from the conduction-band bottom, which frees 1.06 eV. The atoms then move, by 12.1 amu^½ Å in mass-weighted distance, and give 0.60 eV to phonons, so the emission peaks at 0.47 eV. Of that relaxation, 0.10 eV is the correction for the cell's size, mostly for the ions' polarisation beyond it. The motion and its forces are only those within the cell. By the forces that set off that motion, the phonons' mean energy is 31 meV, and so the Huang–Rhys factor is 19. That makes the band 0.32 eV wide at half its height in the cold, and 0.44 eV at 300 K. The two states' parabolas cross 0.09 eV up, which is the classical barrier to capture without light. Any error in HSE06's gap passes into these energies. This capture is at the level (−1/−2), 1.10 eV above the valence-band top and 1.06 eV below the conduction-band bottom. That isn't among the levels above, since the state at a charge of −1 misses being stable by 0.07 eV where it comes nearest. In that state the hole traps itself. It is shared by two S, which close from 3.16 to 2.60 Å and hold 38% and 23% of its orbital.", "No run was made at a positive charge, since the search stops where PBEsol shows no level of the defect's own for more holes, so such a state isn't ruled out.", "With the Fermi level at the valence-band top, the formation energy is 2.59 eV at a charge of −1. By these runs that charge is never stable.", "With the Fermi level less than 0.32 eV below the conduction-band bottom its energy is below zero, so it would form until it had pushed the Fermi level back."], "on_the_method": {"known_error": "This sort of defect wasn't checked systematically, but donors' levels deeper than 0.1 eV were 0.4 eV from measured ones on average, and anion vacancies' 0.6 eV; formation energies were 0.5 eV off for Schottky and Frenkel pairs, nearly all in halides, and a like calculation of neutral oxygen vacancies was 0.8 eV off."}}, "run_times": {"this_property": ["Our DFT code, r²SCAN single point, 2 runs (4 atoms): 5 s (100 k-points) and 6 s (392 k-points) on 4 vCPUs (AMD EPYC).", "Our DFT code, r²SCAN single point with band energies, 3 runs (4 atoms): from 6 s (100 k-points, bands at 42 k-points) to 8 s (100 k-points, bands at 68 k-points) on 4 vCPUs (AMD EPYC), summing to 20 s.", "Our DFT code, HSE06 single point with band energies, 2 runs (4 atoms, 100 k-points): 2.1 min (bands at 1 k-point) and 2.5 min (bands at 3 k-points) on 16 vCPUs (AMD EPYC).", "Our DFT code, r²SCAN DFPT Γ-point phonons, permittivity and Born charges with their ground state (4 atoms, 196 k-points, 256-point k-mesh for the field's response in a reduced basis, 1,920-point k-mesh for the sum of the electric susceptibility): 4.1 min on 4 vCPUs (AMD EPYC).", "pydefect, finite-size charge corrections, 15 runs: 2 to 3 s each on 4 vCPUs (AMD EPYC), summing to 37 s.", "Its runs, timed or not, include those on the perfect crystal, and any on an element, but not those behind its hull of competing phases."]}}